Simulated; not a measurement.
{"formula": "Ta2VO6", "space_group": "P4_2/mnm", "property": "magnetic ordering temperature, exchange couplings and magnons", "method": {"name": "r²SCAN+U (U = 1 eV on V) fit to collinear orders' energies, with a classical Monte Carlo", "program": "The DFT code and UppASD 6.0.2", "known_error": "On oxides and fluorides with a U it was mostly too low, and came within a quarter of the measured ordering temperature for 7 of 9 in our first test but only 1 of 11 in a second, where it gave 0.1 to 2 times the measured one, and it was far too high for a ferromagnetic iodide."}, "notes": ["These values belong to the calculated collinear order, which may well not be the real one, and another order would have others.", "The couplings are from the energies of collinear orders, with the relaxed crystal held. 13 runs were made, in cells of up to 36 atoms. The k-meshes have 50 to 100 points.", "The model leaves out anisotropy, which can hold a collinear order against a small gain.", "The Curie–Weiss temperature is much rougher than an ordering temperature, and can have the wrong sign where couplings compete.", "A coupling's neighbours are the number of such pairs that an atom of its first site has, on average.", "With the same couplings, quantum spins S would have mean-field and Curie–Weiss temperatures (S + 1)/S times as large as these classical ones.", "With a U the couplings and magnons may still be too strong. Classical spins order too low, which can hide that in the temperature.", "The values leave out spin–orbit coupling.", "The remaining notes are on the crystal's structure and ground state.", "In our tests on oxides, the gap in r²SCAN with a U missed measured ones by 0.5 eV on average, and was about as often too wide as too narrow.", "r²SCAN+U can choose the wrong magnetic order, or give one to a crystal that really has none."], "caution": "Some of these results are doubtful; see the notes after them.", "values": {"neel_temperature_K": null, "mean_field_temperature_K": null, "curie_weiss_temperature_K": -42, "model_keeps_the_order": false, "magnon_bandwidth_meV": null, "mean_spins_with_what_they_induce_μB": {"V": 3.0}, "chief_couplings": [{"pair": "V–V", "distance_Å": 4.78, "neighbours": 4, "spins": "half opposed", "J_meV": 0.15}, {"pair": "V–V", "distance_Å": 5.69, "neighbours": 8, "spins": "half opposed", "J_meV": -0.35}, {"pair": "V–V", "distance_Å": 6.76, "neighbours": 2, "spins": "opposed", "J_meV": -4.24}, {"pair": "V–V", "distance_Å": 9.15, "neighbours": 2, "spins": "parallel", "J_meV": -0.17}]}, "structure": {"cell": {"a": 4.778, "c": 9.149}, "sites": [["Ta", "4e", 0, 0, 0.3306], ["V", "2a", 0, 0, 0], ["O", "4f", 0.313, 0.313, 0], ["O", "8j", 0.2951, 0.2951, 0.3233]], "relaxed_in": "r²SCAN+U (U = 1 eV on V)", "starting_structure": "a measured one from the Crystallography Open Database"}, "measured": ["The measured magnetic order is antiferromagnetic, k = (1/2, 0, 1/2), at low temperature (quoted by Saes et al., Journal of Solid State Chemistry, 1998).", "The measured Néel temperature is 21 ± 1 K (quoted by Saes et al., Journal of Solid State Chemistry, 1998).", "A real order can be non-collinear, or repeat over a longer distance than any of the few arrangements that are calculated."], "ground_state": {"method": "r²SCAN+U", "program": "dft", "energy_above_hull_meV_per_atom": 0, "magnetic_order": "antiferromagnetic"}, "notes_on_the_results": {"notes": ["They are fitted to E = −Σ J e·e over pairs of unit vectors, so a positive J favours parallel spins. There are 4 couplings, out to 9.1 Å, which take in those of longer bonds. The fit has no separate term for 2 bonds within that reach. The fit misses the energies by 0.01 meV per spin, where those energies span 9.9 meV per spin. One of the orders lies 0.34 meV per spin below the calculated order.", "All of one atom's couplings add up to: V +8.13 meV. In such a sum each counts as positive where it favours this order. In the model, parallel spins lie 9.6 meV per spin above this order, with the structure held.", "Cooled in UppASD, the model ends in a spiral or canted state, 0.34 meV per spin below this order. That gain is 7.7% of the cooled state's energy. In that state the V–V pairs at 5.69 Å that are opposed in this order have a mean cosine of 0.00, and the V–V pairs at 5.69 Å that are parallel in this order have a mean cosine of 0.00.", "In a classical Monte Carlo (UppASD) the cooled state orders at 7.9 K, against 34 K in mean field. Since that state isn't the collinear order that was calculated, neither of its temperatures is given as a value. Many other orders have almost the same energy, and the order in which the simulated sample began may only be frozen in, so the Monte Carlo's figure is an upper bound.", "The remaining notes are on the crystal's structure and ground state.", "Its volume ends 5% larger than in the measured structure from which it began, which is beyond the usual error.", "The lowest calculated mixture of competing phases rests on the fitted energy of V, with which that metal's compounds are usually off by 0.1 eV for each of its atoms, and seldom by over 0.3. Alloys and other metal-rich compounds of V are left out in r²SCAN+U, and one of them might lower the mixture."]}, "run_times": {"this_property": ["r²SCAN+U single point, 11 runs (36 atoms, spin-polarised): from 12 s (54 k-points) to 37 s (50 k-points) on 16 vCPUs (AMD EPYC), summing to 4.3 min.", "r²SCAN+U single point, 2 runs (18 atoms, 100 k-points, spin-polarised): 20 to 29 s each on 4 vCPUs (AMD EPYC).", "UppASD, classical Heisenberg Monte Carlo temperature scan with the model's ground state (4 spins and 32 couplings per cell, supercells of some thousands of spins): 33 s on 16 vCPUs (AMD EPYC).", "Together these used 81 vCPU-minutes."]}}